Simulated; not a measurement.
{"formula": "CrNbO4", "space_group": "I-4m2", "property": "magnetic ground state among collinear orders", "method": {"name": "r²SCAN+U (U = 1 eV on Cr)", "program": "dft", "known_error": "On oxides and halides with a U in our tests, it told rightly whether a magnet has a net moment or is an antiferromagnet in 158 of 184, missed measured ordered moments by 0.3 μB on average, and gave an order to 10 of 11 that really have none. Its competing phases and elements may have used any of our builds. Put on one zero, their energies agreed within 0.13 meV per atom in nine of ten, but about one magnetic run in fifty ended in another state."}, "notes": ["The moments are spins alone, and a site's is that within a sphere whose radius is about 0.4 of its atom's shortest bond.", "In our tests on oxides, the gap in r²SCAN with a U missed measured ones by 0.5 eV on average, and was about as often too wide as too narrow."], "caution": "Some of these results are doubtful; see the notes after them.", "values": {"magnetic_order": "ferromagnetic", "kind_of_order_is_decided_in_this_method": true, "net_moment_μB_per_formula_unit": 3.0, "magnetisation_T": 0.49, "site_moments_μB": {"Cr": 2.45, "Nb": 0.03}, "list_of_orders": [{"order": "parallel spins", "energy_meV_per_magnetic_atom": 0}, {"order": "spins opposed in none of the Cr–Cr pairs at 3.90 Å and all at 5.48 Å", "energy_meV_per_magnetic_atom": 3.3}, {"order": "spins opposed in 1/4 of the Cr–Cr pairs at 3.90 Å and 1/4 at 5.48 Å", "energy_meV_per_magnetic_atom": 5.8}, {"order": "spins opposed in half of the Cr–Cr pairs at 3.90 Å and half at 5.48 Å", "energy_meV_per_magnetic_atom": 12.1}, {"order": "spins opposed in all of the Cr–Cr pairs at 3.90 Å and half at 5.48 Å", "energy_meV_per_magnetic_atom": 23}]}, "structure": {"cell": {"a": 3.901, "c": 9.465}, "sites": [["Cr", "2a", 0, 0, 0], ["Nb", "2c", 0, 0.5, 0.25], ["O", "4e", 0, 0, 0.2115], ["O", "4f", 0, 0.5, 0.0417]], "relaxed_in": "r²SCAN+U (U = 1 eV on Cr)", "starting_structure": "a calculated one from the Materials Project"}, "ground_state": {"method": "r²SCAN+U", "program": "dft", "energy_above_hull_meV_per_atom": 66}, "notes_on_the_results": {"notes": ["By their coarse meshes of k-points, the list's energies can be several meV off.", "The crystal lies 66 meV per atom above another structure of this formula, one from Alexandria in space group C2/m.", "The pairs that O bridges at over 140° are Cr–O–Cr at 3.90 Å (157°).", "This is the lowest state found from six collinear starts. The list's distances and energies, per Cr, are from rougher runs with fewer k-points, on the structure relaxed from parallel spins. With the full k-points, and relaxed only where that promised a gain, the best other state lies 3.3 meV per Cr higher. The list leaves out the state without moments, which lies at +3080."]}}